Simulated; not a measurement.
{"formula": "SrCaPdAu", "space_group": "Amm2", "property": "optical response and colour of a metal", "method": {"name": "r²SCAN", "program": "dft", "known_error": "In our tests on 21 metals, its reflectance near 633 nm missed the measured one by 4 percentage points in the median, but by 19 to 28 in copper, TiN and AuAl₂, and in an earlier test by 38 in VN."}, "notes": ["The spectrum is that of independent particles, without local fields or spin–orbit coupling. The free electrons' damping isn't calculated, but taken as 0.1 eV. The transitions between bands are smeared by 0.1 eV, and their lifetimes, which would smooth peaks and dips, are left out.", "A reflectance is a flat surface's at normal incidence, and the colour is that of its mirror reflection in daylight. They and ε are means over polarisations. The film is free-standing and has that mean ε, and the sunlight is AM1.5G. The sphere is far smaller than the wavelength, and a value for a range is a mean over photon energy.", "r²SCAN puts the filled d bands of Au too high, so any transitions from them begin too low, in a true metal by some tenths of an eV.", "The lowest plasmon is taken as the first energy at which ε₁ rises through zero with an ε₂ under 2, or under 5 if that zero is sharp. The strongest peak of energy loss can lie far higher. Over 8 eV ε₁ often grazes zero, so the plasmon can be many eV wide, and another zero could have counted. Its energy hasn't been tested against measurement."], "values": {"unscreened_plasma_energy_of_free_electrons_eV": 3.99, "least_unscreened_plasma_energy_over_polarisations_eV": 3.34, "polarisation_of_plasmon_and_onset": "along a", "lowest_plasmon_eV": 8.24, "interband_onset_eV": null, "reflectance_percent": {"450 nm": 49, "550 nm": 54, "633 nm": 59, "650 nm": 58}, "permittivity_at_633_nm": {"ε1": -5.2, "ε2": 16}, "interband_ε2": {"0.5 eV": 19, "0.75 eV": 26, "1 eV": 13, "1.25 eV": 16, "1.5 eV": 19, "2 eV": 15, "3 eV": 6.0, "5 eV": 4.2}, "plasmonic_quality_−ε1/ε2_at_633_nm": 0.33, "colour_CIELAB": {"L*": 78, "a*": 2, "b*": 6, "C*": 6}, "sunlight_absorbed_by_an_opaque_piece_percent": 46, "daylight_through_a_10_nm_film_percent": 36, "width_of_hyperbolic_range_eV": 0.0, "absorption_of_a_small_sphere_in_water_um2_per_um3": {"400 to 700 nm": 28, "700 to 1350 nm": 7.9}, "mean_interband_ε2_from_800_to_2500_nm": 18}, "structure": {"cell": {"a": 4.541, "b": 4.153, "c": 11.162}, "sites": [["Sr", "2a", 0, 0, 0], ["Ca", "2b", 0.5, 0, 0.2804], ["Pd", "2a", 0, 0, 0.72], ["Au", "2b", 0.5, 0, 0.57]], "relaxed_in": "r²SCAN", "starting_structure": "a calculated one from the Alexandria database"}, "ground_state": {"method": "r²SCAN", "program": "dft", "energy_above_hull_meV_per_atom": 13, "magnetic_order": "none"}, "notes_on_the_results": {"notes": ["The free electrons' plasma energy is 3.99 eV (4.5 along a, 4.0 along b and 3.3 along c). The plasmon is given for light polarised along a, where the crystal conducts best. That polarisation's ε₁ first rises through zero at 1.11 eV, but with an ε₂ of 12 that is too damped to count as a plasmon. The lowest zero that is sharp, or has little loss, is the plasmon at 8.24 eV.", "Up to 8 eV, the mean ε₂ of the transitions between bands has local peaks of 27 at 0.7 eV and 19 at 1.5 eV. For light polarised along a, the ε₂ of the transitions between bands is already over 1 at 0.3 eV, the lowest energy that is looked at, so no onset is given. A clear window, in which it stays under 1 just above the plasmon, is looked for only where the plasmon lies under 5 eV.", "At 633 nm, depending on the polarisation, it reflects 64% along a, 55% along b and 57% along c, a contrast of 8 points by the unrounded values.", "The absorption of a small sphere of it in water has no strong, clear peak between 0.5 and 5 eV, but rises to 75 μm² per μm³ by 5 eV. The sphere's plasmon needs ε₁ near −3.5 and a small ε₂.", "From 3.55 eV to 7.03 eV, ε₁ is negative for one polarisation and positive for another, and that is the widest of several such stretches. But to count as hyperbolic it has to be larger in size than ε₂ in both, and no such range is 0.05 eV wide. Within that stretch it comes nearest at 4.03 eV, where ε is −1.9 + 3.6i along a, 1.9 + 3.5i along b and −1.2 + 5.3i along c."]}, "run_times": {"this_property": ["r²SCAN single point with independent-particle optics (4 atoms, 576 k-points, 75 bands, k·p interpolation between the k-points): 68 s on 4 vCPUs (AMD EPYC)."]}}